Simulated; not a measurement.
{"formula": "LaIr6Ge3Si", "space_group": "P-6m2", "property": "orbital make-up of the electronic states", "method": {"name": "r²SCAN, with Löwdin's projections of the states", "program": "our DFT code", "known_error": "In our tests on 61 crystals, our DFT code and VASP agreed within 0.05 eV on a centre and 1 point on a share nine times in ten, but another choice of orbitals often changes a share by 10 to 60% of itself, and typically moves a centre by 0.1 eV, or by 0.3 for an early metal's d and 0.7 for a metal's p."}, "notes": ["Our DFT code projects the states on free atoms' orbitals, made orthogonal by Löwdin's method, and our own script averages over energy, so counts and shares are approximate.", "A shell's centre is the mean energy of the middle 80% of its filled states, over all its element's atoms, and its marks are the means around their 10% and 90% points. Its count includes its share of the bonds, so a formally empty shell has one too.", "Energies are from the Fermi level, and states are counted down to −12 eV, or −17 for La 5d, Ge 4s, Ge 4p and Si 3p. A shell may have gaps between its marks, so its centre is a mean and needn't be a level. Weight in a distant band can pull a mark far out, and the centre too.", "Densities of states are of both spins, and are converged to about 5%, except beside narrow peaks and in dips. Those at the Fermi level are averaged over about 0.1 eV, so beside a steep edge they take in its tail.", "The rest of the states lies in shells that aren't named, such as most elements' outer s, or in no orbital, as between the atoms. Most metals' empty p shells aren't projected on, so their neighbours' counts and shares take in part of that weight.", "The d shell of La is wide enough to take in part of the neighbours' states, so its weight in the filled states and at the Fermi level can be too high.", "The f shell of La is empty in the free atom, so its count is mixed in from other states, and its weight in the filled states and at the Fermi level depends much on the projection.", "These states are calculated without spin–orbit coupling, which would split Ir 5d."], "structure": {"cell": {"a": 7.14, "c": 3.914}, "sites": [["La", "1a", 0, 0, 0], ["Ir", "3j", 0.5296, 0.4704, 0], ["Ir", "3k", 0.2038, 0.7962, 0.5], ["Ge", "3k", 0.803, 0.197, 0.5], ["Si", "1c", "1/3", "2/3", 0]], "relaxed_in": "r²SCAN", "starting_structure": "a calculated one from the Open Quantum Materials Database"}, "values": {"filled_shells": {"La 5d": {"electrons_per_atom": 2.3, "centre_eV": -3.42, "lower_mark_eV": -8.7, "upper_mark_eV": -0.9}, "La 4f": {"electrons_per_atom": 0.2, "centre_eV": -2.15, "lower_mark_eV": -5.5, "upper_mark_eV": -0.5}, "Ir 5d": {"electrons_per_atom": 8.0, "centre_eV": -3.29, "lower_mark_eV": -6.1, "upper_mark_eV": -1.2}, "Ge 4s": {"electrons_per_atom": 1.3, "centre_eV": -9.74, "lower_mark_eV": -12.0, "upper_mark_eV": -4.1}, "Ge 4p": {"electrons_per_atom": 2.8, "centre_eV": -4.57, "lower_mark_eV": -8.3, "upper_mark_eV": -1.5}, "Si 3p": {"electrons_per_atom": 2.7, "centre_eV": -5.66, "lower_mark_eV": -7.7, "upper_mark_eV": -2.1}}, "states_at_the_fermi_level_per_eV_per_atom": 0.33, "mean_states_per_eV_per_atom_in_ranges_from_the_fermi_level": {"−1.5 to 0 eV": 0.58, "−0.3 to 0 eV": 0.3, "0 to 0.3 eV": 0.34, "0 to 1.5 eV": 0.36}, "shares_at_the_fermi_level_percent": {"Ir 5d": 74, "Ge 4p": 9, "La 5d": 6, "Si 3p": 3, "Ge 4s": 2, "La 4f": 1, "the rest": 6}, "states_at_the_fermi_level_per_eV_per_atom_of_its_element": {"La 5d": 0.21, "La 4f": 0.046, "Ir 5d": 0.45, "Ge 4s": 0.023, "Ge 4p": 0.1, "Si 3p": 0.11}}, "ground_state": {"method": "r²SCAN", "program": "our DFT code", "energy_above_hull_meV_per_atom": 0, "magnetic_order": "none"}, "notes_on_the_results": {"notes": ["Within 1.5 eV of the Fermi level the density of states, per eV and atom and averaged over about 0.1 eV, is highest (1.28) at −1.45 eV. Within 1.5 eV of the Fermi level it is lowest (0.24) at the upper end of that range."]}, "run_times": {"this_property": ["Our DFT code, r²SCAN single point with density of states (11 atoms, 324 k-points, 2,057-point k-mesh for the density of states): 34 s on 16 vCPUs (AMD EPYC)."]}}